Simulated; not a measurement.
{"formula": "GaSiS3", "space_group": "P-31m", "property": "Seebeck coefficient against doping and temperature", "of": {"carriers": "holes"}, "method": {"name": "Boltzmann equation at a constant relaxation time, on HSE06's bands with spin–orbit coupling, as our own script fitted them to its levels and r²SCAN's", "program": "The DFT code and BoltzTraP2 26.3.1", "known_error": "In our only tests with gaps over 1 eV in r²SCAN, on three oxides and TiCoSb, whose gaps reach 2.2 eV, it fell short of all 14 measured coefficients, typically by a third."}, "notes": ["BoltzTraP2 interpolated the bands from 216 k-points that symmetry leaves distinct, and misses further points near the edges by about 1 meV.", "Each mass is that of one parabolic band with as many holes and the same conductivity or Seebeck coefficient.", "The values without an axis are for grains of all orientations side by side.", "While one sign of carrier conducts, the coefficient depends on how the relaxation time changes with energy, and not on its length. The second set of values has scattering in proportion to the density of states, which in doped crystals missed measurements by more, nearly always falling short, and sometimes had the wrong sign.", "The highest power factor is sought among the dopings of 10¹⁷ to 10²¹ per cm³ that give the coefficient the carriers' own sign, and leave the Fermi level within 0.5 eV of the gap.", "Doping only moves the Fermi level in the static crystal's bands, which is crude at 10²¹ per cm³. Phonon drag and polarons are left out, and whether the crystal can be so doped or so heated isn't calculated.", "The remaining notes are on the crystal's structure and ground state.", "The gap in r²SCAN+rVV10 is typically 20 to 30% too narrow, by our tests."], "values": {"net_doping_per_cm3": [1e+18, 1e+19, 1e+20, 1e+21], "seebeck_coefficient_microvolt_per_K": {"300 K": [678, 480, 281, 87], "600 K": [731, 533, 334, 135], "900 K": [760, 561, 362, 162]}, "seebeck_coefficient_with_scattering_by_density_of_states_microvolt_per_K": {"300 K": [678, 479, 281, 88], "600 K": [729, 531, 332, 130], "900 K": [754, 556, 357, 154]}, "seebeck_coefficient_by_axis_microvolt_per_K": {"a": {"300 K": [698, 500, 301, 102], "600 K": [752, 554, 355, 154], "900 K": [782, 583, 384, 184]}, "c": {"300 K": [666, 468, 269, 74], "600 K": [714, 516, 317, 116], "900 K": [738, 540, 341, 138]}}, "conductivity_over_relaxation_time_1e18_per_ohm_m_s": {"300 K": [0.02, 0.2, 2.0, 20], "600 K": [0.019, 0.19, 1.9, 19], "900 K": [0.018, 0.18, 1.8, 18]}, "conductivity_over_relaxation_time_by_axis_1e18_per_ohm_m_s": {"a": {"300 K": [0.011, 0.11, 1.2, 13], "600 K": [0.013, 0.13, 1.3, 14], "900 K": [0.014, 0.14, 1.4, 14]}, "c": {"300 K": [0.037, 0.37, 3.7, 32], "600 K": [0.032, 0.32, 3.2, 28], "900 K": [0.028, 0.28, 2.8, 25]}}, "fermi_level_below_the_valence_band_top_eV": {"300 K": [-0.15, -0.09, -0.03, 0.07], "600 K": [-0.34, -0.22, -0.1, 0.06], "900 K": [-0.54, -0.36, -0.18, 0.03]}, "conductivity_mass_in_electron_masses": {"300 K": [1.4, 1.4, 1.4, 1.4], "600 K": [1.5, 1.5, 1.5, 1.5], "900 K": [1.5, 1.5, 1.5, 1.6]}, "seebeck_mass_in_electron_masses": {"300 K": [4.2, 4.2, 4.1, 3.0], "600 K": [3.2, 3.1, 3.1, 2.6], "900 K": [2.6, 2.6, 2.6, 2.3]}, "highest_power_factor_over_relaxation_time_1e10_W_per_m_K2_s": {"300 K": 21, "600 K": 37, "900 K": 47}, "doping_at_that_power_factor_per_cm3": {"300 K": 4e+20, "600 K": 6e+20, "900 K": 8e+20}, "seebeck_coefficient_at_that_power_factor_microvolt_per_K": {"300 K": 172, "600 K": 178, "900 K": 182}, "gap_of_these_bands_eV": 2.22}, "structure": {"cell": {"a": 5.981, "c": 6.436}, "sites": [["Ga", "2c", "1/3", "2/3", 0], ["Si", "2e", 0, 0, 0.173], ["S", "6k", 0.3483, 0, 0.2448]], "relaxed_in": "r²SCAN+rVV10", "starting_structure": "a guess, made by putting other elements into a structure that a learned potential had relaxed, and scaling its cell"}, "ground_state": {"method": "r²SCAN+rVV10", "program": "dft", "energy_above_hull_meV_per_atom": 107, "magnetic_order": "none"}, "notes_on_the_results": {"notes": ["The bands are r²SCAN's, corrected by a fit to HSE06's own levels at 39 k-points. Near the edges the fit misses a point that is left out of it by about 1 meV, on average.", "The bands have a gap of 2.22 eV, against a gap of 1.68 eV in r²SCAN with spin–orbit coupling.", "Within 0.3 eV of their top, the valence bands have maxima at a point near k = (0.37, 0.19, 0.13) (2 valleys). Here k is in the reciprocal axes of the conventional cell. Valleys with a barrier of under 15 meV between them count as one."]}, "run_times": {"this_property": ["r²SCAN single point, 2 runs (10 atoms): 7 s (4×4×4 k-mesh) and 12 s (294 k-points) on 4 vCPUs (AMD EPYC).", "r²SCAN single point with band energies, 5 runs (10 atoms, 4×4×4 k-mesh): from 8 s (bands at 63 k-points) to 11 s (bands at 21 k-points) on 4 vCPUs (AMD EPYC), summing to 48 s.", "r²SCAN+SOC single point with band energies, 5 runs (10 atoms, 4×4×4 k-mesh): from 6 s (bands at 40 k-points) to 31 s (bands at 171 k-points) on 16 vCPUs, summing to 64 s.", "Gaussian-process model of a hybrid's correction to the bands, 3 runs: 1 s each on 4 vCPUs (AMD EPYC), summing to 3 s.", "HSE06+SOC single point with band energies, 2 runs (10 atoms, 48 k-points, light settings): 1.7 min (bands at 12 k-points) and 2.6 min (bands at 18 k-points) on 16 vCPUs (Intel Xeon).", "BoltzTraP2, band interpolation and Boltzmann transport (10 atoms, 8 bands, 216 irreducible k-points): 5 s on 4 vCPUs (AMD EPYC).", "BoltzTraP2, band interpolation and search for valleys (10 atoms, 8 bands, 216 irreducible k-points): 2 s on 4 vCPUs (AMD EPYC).", "Together these used 91 vCPU-minutes."]}}